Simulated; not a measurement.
{"case": "S in place of Ge at the interface of TiGe₂(010) on Ge(001)", "method": "The results below are calculated by density functional theory, and not measured. Each follows the name of its functional. The learned potential PET-MAD relaxed 288 starting structures. From its lowest, undistorted sites and displacements of the best, r²SCAN in our DFT code (PAW, 500 eV, Gaussian smearing of 0.1 eV) relaxed 30 to 0.02 eV/Å on a shifted 3×3 k-mesh, and gave the listed sites' values on 5×5. The slab has a dipole correction. Its two ends are held, at the distance that PET-MAD's relaxation or else the clean cell gave, unless r²SCAN's stress across it was over 0.3 GPa and so reset that. HSE06, also in our DFT code, ran on the whole cell at r²SCAN's structures. Its value is its difference from r²SCAN on 2×2, added to r²SCAN's. Taking that on 2×2 with another shift instead moves the energies and shifts that are given by up to 0.03 eV. For 4 of HSE06's sites our DFT code warned that a state with a gap or unpaired electrons might lie lower, which wasn't pursued. Band edges are the bulk crystal's in the same functional, placed in the cell by the potential at its atoms. A site has spin only where a moment is given. Nothing has spin–orbit coupling.", "check_against_measurements": "This method failed its check against measurements: r²SCAN missed 14 segregation and partition energies at silicides and germanides by 0.46 eV (root mean square), against 0.28 eV for guessing zero, though nearly all of those rest on one study each and about half weren't at equilibrium. Its shifts at the lowest site missed 22 measured changes in the effective barrier, mostly at unknown densities of dopant, by 0.26 eV, against 0.29 eV for guessing no change, and had the right sign for only 11 of the 15 that were 0.1 eV or more. No measurement tested the segregation energy from the semiconductor's interior, which site is lowest, the barriers themselves, or any value in HSE06 or at the lower density.", "numerical_checks": "In 24 cases at contacts, r²SCAN single points in VASP came within 0.08 eV of our DFT code's for one segregation energy each and any shift, and a finer k-mesh moved those by up to 0.04 eV. A longer search found no lower site for that energy but for a form of Se in Si that only a dense sheet can take. A slab thinner by a fifth moved four dopants' energies at one contact by up to 0.07 eV from the semiconductor's interior and 0.13 eV from the metal's.", "limits": "This is one ordered interface at 0 K, with one dopant atom in each cell. It has no steps, dislocations, vacancies, clusters or second phases, which can dominate a real sample, and nothing tests whether so much of the dopant would dissolve.", "interface": "Calculated figures here are r²SCAN's, unless another method is named. TiGe₂ (C54, space group Fddd, with a = 8.62, b = 5.04 and c = 8.75 Å before straining) is laid with its (010) face on Ge(001), and its [1 0 0] direction along the semiconductor's [3 1 0]. The semiconductor has r²SCAN's own lattice, and the contact is strained to fit it, by +4.1% along that direction and +2.6% across it. That leaves it under a mean tension of 5.4 GPa, which a relaxed film lacks. That stress lowers a dopant's energy inside the contact by about 0.17 eV for each 5 Å³ that it adds, and does the opposite for one that shrinks the crystal. This orientation was picked because it fits a small cell, and needn't be the one in which a real film grows. The Ge ends in a plane of 5 Ge, with 1 bond between those atoms. The next plane has 2 Ge and 1 Ti, and the one over it 3 Ge and 2 Ti. At the interface, 3 Ge and 1 Ti lie off the contact's own sites, and are counted with it. The bonds from the semiconductor to the contact, up to 1.2 times the sum of the covalent radii, are 10 Ge–Ti of 2.63 to 3.35 Å and 5 Ge–Ge of 2.53 to 2.79 Å. The slab has 30 Å of the semiconductor under 16 Å of the contact. The contact's far face is held on the strained crystal's sites, and is covered by 2 hydrogen atoms, since it turned magnetic when bare. The clean slab is calculated without spin, though r²SCAN would give that face moments of up to 0.3 μB an atom. Hydrogen closes every bond of the semiconductor's far face. The learned potential PET-MAD searched over where each crystal ends and how the two lie, with single atoms of Ti and Ge added or removed, and r²SCAN relaxed 10 of its lowest structures. The lowest of those was taken. Short anneals with that potential then found no lower arrangement of the same atoms. The search may have missed a lower structure, and kept only abrupt ones, so any mixing or further reaction of the two crystals is left out. The structure wasn't compared with a measured one.", "definitions": "The segregation energy is that of the cell with S on the lowest site found at the interface, less that with it on the lowest found in one side's interior, both in place of Ge. It is negative where the dopant prefers the interface, which reaches from about 3.7 Å under the boundary to 3.3 Å over it. The boundary is the height at which Ge, below, meets TiGe₂. The energies in sites count from that lowest site at the interface. Every cell is neutral and has one dopant, so in an interior too the dopants form a sheet. Its carriers can pass to the other side, 1 to 2 nm away, so that reference isn't a bulk crystal's at a set Fermi level. The shift is the doped cell's barrier for electrons less the clean cell's, from the electrostatic potential at the deep atoms of each side, so that it includes any band bending in the first 1 to 2 nm. The barrier for holes changes by as much the other way. A barrier lies between the Fermi level and a band edge of bulk Ge, and is negative where the Fermi level is in that band. S was also tried in place of Ti or as an interstitial, with DFT only where the potential put that near the lowest. Sites that replace different atoms are compared at the chemical potentials that the crystals Ge and TiGe₂ set.", "warnings": ["In r²SCAN the fit leaves TiGe₂ under a mean tension of 5.4 GPa, which can move a misfitting dopant's energy there by tenths of an eV from a relaxed film's.", "There is no value at a lower density, so how far the results are from a lone dopant's is untested.", "Some of these results are doubtful; see the notes after them."], "dopant_density_in_1e14_per_cm2": 1.24, "segregation_energy_eV": {"from the interior of Ge": {"r2SCAN": -3.19, "HSE06": -3.28}, "from the interior of TiGe₂": {"r2SCAN": -1.16, "HSE06": -1.29}}, "electron_barrier_shift_eV": {"r2SCAN": 0.02, "HSE06": 0.01}, "lowest_site_at_the_interface": {"relaxed_in": "r2SCAN", "place": "the first atomic layer of TiGe₂", "sort": "in place of Ge", "height_over_the_boundary_A": 0.5, "neighbours": "3 Ti at 2.38 to 2.41 Å", "replaces_atom": 151, "moved_off_that_site_A": 0.6}, "partition_energy_eV": {"inside TiGe₂ less inside Ge": {"r2SCAN": -2.03, "HSE06": -1.99}}, "barriers_eV": {"r2SCAN": {"clean": {"for electrons": 0.32, "for holes": 0.03}, "doped": {"for electrons": 0.34, "for holes": 0.01}}, "HSE06": {"clean": {"for electrons": 0.59, "for holes": 0.16}, "doped": {"for electrons": 0.6, "for holes": 0.15}}}, "sites": [{"relaxed_in": "r2SCAN", "place": "the interior of Ge", "sort": "in place of Ge", "height_over_the_boundary_A": -16.1, "neighbours": "4 Ge at 2.54 to 2.56 Å", "replaces_atom": 49, "counts_as_the_interface": false, "energy_eV": {"r2SCAN": 3.19, "HSE06": 3.28}, "raises_the_upper_ends_levels_against_the_lowers_by_eV": {"r2SCAN": 0.51}}, {"relaxed_in": "r2SCAN", "place": "the interior of Ge", "sort": "in place of Ge", "height_over_the_boundary_A": -15.5, "neighbours": "3 Ge at 2.38 to 2.40 Å", "replaces_atom": 49, "moved_off_that_site_A": 1.0, "counts_as_the_interface": false, "energy_eV": {"r2SCAN": 3.2}, "raises_the_upper_ends_levels_against_the_lowers_by_eV": {"r2SCAN": -0.13}}, {"relaxed_in": "r2SCAN", "place": "the seventh atomic layer of Ge", "sort": "in place of Ge", "height_over_the_boundary_A": -9.1, "neighbours": "4 Ge at 2.51 to 2.57 Å", "replaces_atom": 54, "counts_as_the_interface": false, "energy_eV": {"r2SCAN": 3.03}, "raises_the_upper_ends_levels_against_the_lowers_by_eV": {"r2SCAN": 0.46}}, {"relaxed_in": "r2SCAN", "place": "the third atomic layer of Ge", "sort": "in place of Ge", "height_over_the_boundary_A": -3.6, "neighbours": "3 Ge at 2.37 to 2.41 Å", "replaces_atom": 98, "largest_move_of_another_atom_A": 0.8, "counts_as_the_interface": true, "energy_eV": {"r2SCAN": 2.04, "HSE06": 1.96}, "electron_barrier_shift_eV": {"r2SCAN": -0.42, "HSE06": -0.53}}, {"relaxed_in": "r2SCAN", "place": "the first atomic layer of Ge", "sort": "in place of Ge", "height_over_the_boundary_A": -1.0, "neighbours": "2 Ge at 2.37 to 2.40 Å and 1 Ti at 2.39 Å", "replaces_atom": 100, "moved_off_that_site_A": 0.6, "counts_as_the_interface": true, "energy_eV": {"r2SCAN": 0.71}, "electron_barrier_shift_eV": {"r2SCAN": -0.11}}, {"relaxed_in": "r2SCAN", "place": "the first atomic layer of TiGe₂", "sort": "in place of Ge", "height_over_the_boundary_A": 0.5, "neighbours": "3 Ti at 2.38 to 2.41 Å", "replaces_atom": 151, "moved_off_that_site_A": 0.6, "counts_as_the_interface": true, "energy_eV": {"r2SCAN": 0.0, "HSE06": 0.0}, "electron_barrier_shift_eV": {"r2SCAN": 0.02, "HSE06": 0.01}}, {"relaxed_in": "r2SCAN", "place": "the second atomic layer of TiGe₂", "sort": "in place of Ge", "height_over_the_boundary_A": 1.5, "neighbours": "4 Ti at 2.31 to 2.72 Å", "replaces_atom": 123, "largest_move_of_another_atom_A": 0.7, "counts_as_the_interface": true, "energy_eV": {"r2SCAN": 0.24}, "electron_barrier_shift_eV": {"r2SCAN": 0.03}}, {"relaxed_in": "r2SCAN", "place": "the second atomic layer of TiGe₂", "sort": "in place of Ge", "height_over_the_boundary_A": 1.7, "neighbours": "4 Ti at 2.37 to 2.68 Å", "replaces_atom": 124, "counts_as_the_interface": true, "energy_eV": {"r2SCAN": 0.17}, "electron_barrier_shift_eV": {"r2SCAN": 0.03}}, {"relaxed_in": "r2SCAN", "place": "the third atomic layer of TiGe₂", "sort": "in place of Ge", "height_over_the_boundary_A": 2.3, "neighbours": "1 Ge at 2.36 Å and 3 Ti at 2.46 to 2.59 Å", "replaces_atom": 141, "moved_off_that_site_A": 0.7, "counts_as_the_interface": true, "energy_eV": {"r2SCAN": 0.6}, "electron_barrier_shift_eV": {"r2SCAN": 0.02}}, {"relaxed_in": "r2SCAN", "place": "the interior of TiGe₂", "sort": "in place of Ge", "height_over_the_boundary_A": 7.7, "neighbours": "5 Ti at 2.55 to 3.04 Å and 5 Ge at 2.78 to 3.03 Å", "replaces_atom": 154, "counts_as_the_interface": false, "energy_eV": {"r2SCAN": 1.16, "HSE06": 1.29}}, {"relaxed_in": "r2SCAN", "place": "the interior of TiGe₂", "sort": "in place of Ge", "height_over_the_boundary_A": 8.9, "neighbours": "5 Ti at 2.54 to 2.94 Å and 2 Ge at 2.78 Å", "replaces_atom": 159, "counts_as_the_interface": false, "energy_eV": {"r2SCAN": 1.19}}], "change_in_an_electrons_potential_energy": {"about": "In r²SCAN, with the dopant on that lowest site: the median over the other atoms in slices of 4 Å, against the deep atoms of Ge.", "height_over_the_boundary_A": [-30, -26, -22, -18, -14, -10, -6, -2, 2, 6, 10, 14, 16], "eV": [0.0, 0.0, 0.0, 0.0, 0.0, 0.0, 0.0, 0.01, -0.03, -0.02, -0.02, -0.02, -0.02]}, "structures": {"about": "Cartesian positions in Å, both relaxed in r²SCAN. The doped one has the lowest site at the interface, and began from PET-MAD's relaxed structure. Atoms count from 1.", "cell": [[4.013, 8.0261, 0.0], [-8.0261, 4.013, 0.0], [0.0, 0.0, 62.6344]], "boundary_z": 38.1, "held_atoms": [1, 2, 8, 9, 15, 16, 22, 23, 29, 30, 36, 37, 38, 39, 40, 41, 42, 43, 44, 45, 169, 172, 173, 174, 175, 176, 193, 196, 197, 198, 199, 200, 201, 202], "clean": ["Ge -4.317 3.997 7.883", "Ge -3.966 6.003 9.213", "Ge -1.964 1.995 10.626", "Ge -2.014 4.001 12.040", "Ge 4.006 8.014 13.456", "Ge -0.001 1.995 14.873", "Ge -2.007 10.021 16.292", "Ge -4.317 8.010 7.883", "Ge -3.966 10.017 9.213", "Ge -1.964 6.008 10.626", "Ge -2.014 8.014 12.040", "Ge -0.007 4.001 13.456", "Ge -0.001 6.008 14.874", "Ge -6.020 6.008 16.291", "Ge 3.709 8.010 7.883", "Ge 0.047 1.990 9.213", "Ge -1.964 10.021 10.626", "Ge -6.027 4.001 12.040", "Ge -0.007 8.014 13.456", "Ge -0.001 10.021 14.874", "Ge 2.006 6.008 16.291", "Ge -0.304 3.997 7.883", "Ge 0.047 6.003 9.213", "Ge -5.977 6.008 10.626", "Ge 1.999 4.001 12.040", "Ge -4.020 4.001 13.456", "Ge -4.014 6.008 14.874", "Ge -2.007 1.995 16.292", "Ge -0.304 8.010 7.883", "Ge -3.966 1.990 9.213", "Ge 2.049 6.008 10.626", "Ge 1.999 8.014 12.040", "Ge -4.020 8.014 13.456", "Ge -4.014 10.021 14.874", "Ge -2.007 6.008 16.291", "H -5.823 3.997 7.619", "H -3.665 3.997 6.500", "H -3.666 8.010 6.500", "H -5.823 8.010 7.619", "H 2.203 8.009 7.619", "H -7.678 3.997 6.500", "H 0.348 3.996 6.500", "H -1.811 3.996 7.618", "H -1.810 8.010 7.618", "H 0.349 8.010 6.500", "Ge -6.020 4.001 17.710", "Ge 0.000 8.014 19.128", "Ge 0.000 10.021 20.545", "Ge 2.007 6.007 21.965", "Ge 2.007 8.015 23.382", "Ge -4.010 8.015 24.800", "Ge -4.016 10.021 26.219", "Ge -2.008 6.006 27.638", "Ge -2.018 8.019 29.048", "Ge 0.001 4.002 30.498", "Ge -6.020 8.014 17.710", "Ge -4.013 4.002 19.128", "Ge -4.013 6.008 20.547", "Ge -2.007 1.995 21.964", "Ge -2.006 4.001 23.383", "Ge -4.014 12.027 24.801", "Ge 0.003 1.993 26.221", "Ge -2.008 10.024 27.632", "Ge -6.008 4.004 29.050", "Ge -0.017 8.014 30.459", "Ge 2.006 8.014 17.710", "Ge -4.014 8.014 19.128", "Ge -4.013 10.020 20.546", "Ge -2.005 6.008 21.965", "Ge -2.003 8.015 23.383", "Ge 0.000 4.000 24.803", "Ge 0.001 6.005 26.223", "Ge -6.013 6.011 27.638", "Ge -6.019 8.008 29.071", "Ge -4.001 3.992 30.476", "Ge -2.007 4.001 17.709", "Ge -4.013 12.027 19.128", "Ge 0.000 1.995 20.546", "Ge -2.005 10.020 21.964", "Ge -6.020 4.000 23.383", "Ge 0.003 8.013 24.804", "Ge 0.003 10.022 26.220", "Ge 2.006 6.001 27.644", "Ge 2.003 8.010 29.054", "Ge -4.011 8.012 30.490", "Ge -2.007 8.014 17.710", "Ge 0.000 4.001 19.128", "Ge 0.001 6.008 20.546", "Ge -6.020 6.007 21.965", "Ge -6.019 8.014 23.384", "Ge -4.013 4.001 24.800", "Ge -4.011 6.009 26.216", "Ge -2.003 1.994 27.640", "Ge -1.997 4.001 29.061", "Ge -4.005 12.033 30.455", "Ge -0.012 6.030 31.899", "Ge -6.019 6.008 33.293", "Ge 2.021 4.071 34.597", "Ge -4.032 3.972 36.150", "Ge -4.679 6.112 37.391", "Ge -0.001 10.005 31.891", "Ge 2.011 6.103 33.287", "Ge 2.022 8.025 34.861", "Ge -4.071 8.090 36.052", "Ge -3.947 9.937 37.687", "Ge -3.998 5.991 31.902", "Ge -2.025 1.942 33.332", "Ge -1.991 3.926 34.753", "Ge -7.962 3.998 36.287", "Ge 0.751 2.034 37.564", "Ge -4.007 10.044 31.882", "Ge -2.000 5.974 33.351", "Ge -2.002 8.006 34.742", "Ge 0.090 3.965 36.077", "Ge -0.496 5.888 37.532", "Ge -0.013 1.975 31.902", "Ge -2.004 10.008 33.308", "Ge -6.051 3.995 34.725", "Ge -0.050 8.008 36.244", "Ge -0.344 10.064 37.753", "Ti -0.014 3.881 39.415", "Ti -3.162 2.598 40.757", "Ge -3.361 7.160 39.473", "Ge -5.125 4.193 39.696", "Ge -3.938 11.233 40.814", "Ge -6.399 6.238 40.622", "Ti 1.880 7.693 42.160", "Ti -1.082 6.689 43.173", "Ge -5.523 3.022 42.038", "Ge -2.810 8.366 42.038", "Ge -5.832 7.307 43.230", "Ge -4.474 9.988 43.286", "Ti -0.130 3.659 44.441", "Ge -3.470 6.980 44.469", "Ge -4.815 4.372 44.485", "Ti -2.197 9.710 39.639", "Ti -5.111 8.637 40.775", "Ge 2.001 8.142 39.625", "Ge 1.743 5.841 38.697", "Ge -1.727 5.338 40.879", "Ge -0.437 8.145 40.802", "Ti -4.151 5.683 41.913", "Ti -7.201 4.676 43.215", "Ge 0.620 5.046 41.954", "Ge -0.767 2.286 41.853", "Ge 0.185 9.393 43.241", "Ge -2.478 3.963 43.213", "Ti -2.136 9.692 44.517", "Ge -1.471 0.998 44.505", "Ge 1.209 6.349 44.527", "Ge -1.886 2.265 38.481", "Ti -2.751 4.735 38.621", "Ti -3.149 2.679 45.737", "Ge -3.812 11.367 45.736", "Ge -6.510 6.018 45.738", "Ti 1.873 7.686 46.969", "Ti -1.136 6.676 48.206", "Ge -5.481 3.017 46.973", "Ge -2.818 8.325 46.977", "Ge -5.819 7.342 48.217", "Ge -4.470 10.018 48.205", "Ti -0.133 3.666 49.464", "Ti -3.140 2.665 50.707", "Ge -3.474 6.982 49.465", "Ge -4.813 4.366 49.461", "Ge -3.784 11.350 50.739", "Ge -6.511 6.014 50.738", "Ti 1.876 7.683 51.925", "Ti -1.133 6.675 53.171", "Ge -5.412 3.094 51.994", "Ge -2.873 8.256 52.000", "Ge -5.812 7.353 53.171", "Ge -4.481 10.014 53.172", "Ti -0.128 3.669 54.413", "Ge -3.476 7.004 54.413", "Ge -4.807 4.343 54.413", "Ti -5.145 8.658 45.739", "Ge -1.781 5.321 45.715", "Ge -0.474 8.031 45.747", "Ti -4.140 5.678 46.951", "Ti -7.155 4.675 48.215", "Ge 0.546 5.006 46.987", "Ge -0.812 2.326 46.987", "Ge 0.191 9.363 48.213", "Ge -2.468 4.010 48.212", "Ti -2.142 9.683 49.463", "Ti -5.145 8.686 50.708", "Ge -1.475 0.959 49.459", "Ge 1.210 6.379 49.458", "Ge -1.776 5.330 50.738", "Ge -0.495 8.020 50.738", "Ti -4.143 5.674 51.929", "Ti -7.153 4.669 53.171", "Ge 0.606 5.098 51.992", "Ge -0.866 2.237 51.996", "Ge 0.208 9.360 53.171", "Ge -2.475 3.995 53.172", "Ti -2.135 9.689 54.413", "Ge -1.470 0.984 54.413", "Ge 1.213 6.350 54.413", "H -0.134 3.675 56.134", "H -2.142 9.676 56.134"], "doped": ["Ge -4.317 3.997 7.782", "Ge -3.966 6.003 9.112", "Ge -1.965 1.975 10.526", "Ge -2.020 3.978 11.940", "Ge 3.998 7.979 13.358", "Ge -0.012 1.955 14.776", "Ge -2.020 9.969 16.195", "Ge -4.317 8.010 7.782", "Ge -3.966 10.017 9.112", "Ge -1.965 5.988 10.526", "Ge -2.020 7.991 11.940", "Ge -0.015 3.966 13.358", "Ge -0.012 5.968 14.776", "Ge -6.033 5.956 16.195", "Ge 3.709 8.010 7.782", "Ge 0.047 1.990 9.111", "Ge -1.965 10.002 10.526", "Ge -6.033 3.978 11.941", "Ge -0.015 7.979 13.358", "Ge -0.012 9.981 14.776", "Ge 1.993 5.956 16.195", "Ge -0.304 3.997 7.781", "Ge 0.047 6.003 9.111", "Ge -5.978 5.988 10.526", "Ge 1.993 3.978 11.940", "Ge -4.028 3.966 13.358", "Ge -4.025 5.968 14.776", "Ge -2.020 1.943 16.195", "Ge -0.304 8.010 7.781", "Ge -3.966 1.990 9.112", "Ge 2.048 5.989 10.526", "Ge 1.993 7.991 11.940", "Ge -4.028 7.979 13.358", "Ge -4.025 9.981 14.776", "Ge -2.020 5.957 16.195", "H -5.823 3.997 7.517", "H -3.665 3.997 6.399", "H -3.666 8.010 6.399", "H -5.823 8.010 7.518", "H 2.203 8.009 7.518", "H -7.678 3.997 6.399", "H 0.348 3.996 6.399", "H -1.811 3.996 7.517", "H -1.810 8.010 7.516", "H 0.349 8.010 6.399", "Ge -6.037 3.946 17.615", "Ge -0.019 7.947 19.033", "Ge -0.022 9.949 20.452", "Ge 1.983 5.923 21.873", "Ge 1.979 7.926 23.291", "Ge -4.041 7.915 24.710", "Ge -4.049 9.917 26.130", "Ge -2.044 5.890 27.551", "Ge -2.059 7.896 28.964", "Ge -0.031 3.873 30.410", "Ge -6.037 7.958 17.614", "Ge -4.032 3.934 19.034", "Ge -4.035 5.936 20.454", "Ge -2.030 1.911 21.872", "Ge -2.034 3.913 23.292", "Ge -4.043 11.927 24.710", "Ge -0.032 1.888 26.131", "Ge -2.043 9.906 27.545", "Ge -6.048 3.883 28.960", "Ge -0.060 7.877 30.380", "Ge 1.989 7.959 17.614", "Ge -4.032 7.946 19.034", "Ge -4.036 9.948 20.453", "Ge -2.030 5.924 21.873", "Ge -2.032 7.927 23.293", "Ge -0.030 3.901 24.713", "Ge -0.033 5.902 26.134", "Ge -6.049 5.894 27.546", "Ge -6.057 7.888 28.977", "Ge -4.044 3.856 30.386", "Ge -2.024 3.946 17.614", "Ge -4.032 11.959 19.034", "Ge -0.023 1.923 20.453", "Ge -2.030 9.937 21.871", "Ge -6.048 3.912 23.291", "Ge -0.027 7.914 24.714", "Ge -0.030 9.918 26.133", "Ge 1.971 5.888 27.556", "Ge 1.962 7.892 28.972", "Ge -4.056 7.880 30.402", "Ge -2.024 7.959 17.614", "Ge -0.019 3.934 19.034", "Ge -0.022 5.936 20.453", "Ge -6.044 5.924 21.873", "Ge -6.048 7.926 23.293", "Ge -4.043 3.900 24.709", "Ge -4.044 5.903 26.126", "Ge -2.037 1.879 27.554", "Ge -2.033 3.882 28.977", "Ge -4.044 11.905 30.370", "Ge -0.043 5.888 31.826", "Ge -6.059 5.862 33.214", "Ge 1.989 3.919 34.527", "Ge -4.091 3.755 36.087", "Ge -4.771 5.894 37.322", "Ge -0.058 9.867 31.806", "Ge 1.982 5.966 33.228", "Ge 1.994 7.908 34.786", "Ge -4.080 7.899 35.981", "Ge -3.920 9.775 37.589", "Ge -4.047 5.852 31.808", "Ge -2.074 1.801 33.231", "Ge -2.065 3.766 34.658", "Ge -8.014 3.893 36.252", "Ge 0.718 1.940 37.552", "Ge -4.055 9.910 31.795", "Ge -2.050 5.813 33.250", "Ge -2.042 7.836 34.632", "Ge 0.026 3.767 35.952", "Ge -0.429 5.722 37.372", "Ge -0.051 1.847 31.816", "Ge -2.065 9.869 33.228", "Ge -6.108 3.853 34.656", "Ge -0.087 7.852 36.137", "Ge -0.642 9.822 37.556", "Ti -0.091 3.755 39.481", "Ti -3.109 2.736 40.745", "Ge -3.428 7.281 39.548", "Ge -5.105 4.222 39.678", "Ge -3.908 11.285 40.796", "Ge -6.378 6.267 40.665", "Ti 1.913 7.771 42.161", "Ti -1.076 6.745 43.204", "Ge -5.498 3.042 42.050", "Ge -2.768 8.411 42.001", "Ge -5.802 7.358 43.230", "Ge -4.452 10.038 43.262", "Ti -0.110 3.699 44.439", "Ge -3.455 7.014 44.466", "Ge -4.796 4.411 44.477", "Ti -2.156 9.763 39.618", "Ti -5.147 8.793 40.750", "Ge 1.943 7.747 39.552", "Ge 1.761 5.501 38.510", "Ge -1.675 5.474 40.897", "Ge -0.333 8.213 40.759", "Ti -4.134 5.708 41.906", "Ti -7.188 4.713 43.204", "Ge 0.622 5.103 41.980", "Ge -0.764 2.330 41.874", "Ge 0.187 9.424 43.247", "Ge -2.455 4.009 43.198", "Ti -2.130 9.723 44.510", "Ge -1.456 1.041 44.512", "Ge 1.232 6.402 44.528", "S -2.073 2.719 38.586", "Ti -2.711 5.010 38.635", "Ti -3.134 2.722 45.735", "Ge -3.793 11.404 45.733", "Ge -6.497 6.052 45.731", "Ti 1.888 7.718 46.968", "Ti -1.128 6.701 48.206", "Ge -5.468 3.047 46.972", "Ge -2.806 8.360 46.974", "Ge -5.805 7.366 48.214", "Ge -4.460 10.045 48.203", "Ti -0.122 3.685 49.460", "Ti -3.134 2.682 50.705", "Ge -3.465 7.005 49.463", "Ge -4.807 4.383 49.461", "Ge -3.776 11.364 50.737", "Ge -6.505 6.030 50.735", "Ti 1.882 7.689 51.924", "Ti -1.133 6.675 53.171", "Ge -5.409 3.101 51.994", "Ge -2.868 8.265 51.998", "Ge -5.812 7.353 53.171", "Ge -4.481 10.014 53.172", "Ti -0.128 3.669 54.413", "Ge -3.476 7.004 54.413", "Ge -4.807 4.343 54.413", "Ti -5.129 8.698 45.726", "Ge -1.768 5.355 45.712", "Ge -0.458 8.068 45.742", "Ti -4.123 5.707 46.946", "Ti -7.145 4.701 48.209", "Ge 0.561 5.039 46.981", "Ge -0.798 2.364 46.989", "Ge 0.202 9.386 48.212", "Ge -2.459 4.039 48.211", "Ti -2.130 9.703 49.460", "Ti -5.138 8.704 50.705", "Ge -1.465 0.979 49.458", "Ge 1.217 6.397 49.455", "Ge -1.770 5.343 50.738", "Ge -0.488 8.036 50.736", "Ti -4.137 5.683 51.929", "Ti -7.153 4.669 53.171", "Ge 0.609 5.105 51.989", "Ge -0.861 2.246 51.997", "Ge 0.208 9.360 53.171", "Ge -2.475 3.995 53.172", "Ti -2.135 9.689 54.413", "Ge -1.470 0.984 54.413", "Ge 1.213 6.350 54.413", "H -0.134 3.675 56.134", "H -2.142 9.676 56.134"]}, "notes_on_the_results": {"warnings": ["In r²SCAN the Fermi level of the clean and doped cells lies at or past a band edge of Ge. Carriers then limit the shift, which depends on the method's gap and the slab's thickness.", "In r²SCAN a site about halfway to the interior of Ge differs from the like site there by −0.16 eV, so that reference depends on its depth or its neighbours."]}, "run_times": ["r²SCAN relaxation in our DFT code, 39 runs (202 to 203 atoms): 486 to 963 s each on 32 vCPUs (AMD EPYC, Intel Xeon).", "search of the dopant's sites with the learned potential PET-MAD (202 atoms): 1,284 s on 16 vCPUs (AMD EPYC).", "r²SCAN single point in our DFT code, 12 runs (2 to 202 atoms): 5 to 310 s each on 16 vCPUs (AMD EPYC).", "r²SCAN single point in our DFT code, 13 runs (202 atoms): 329 to 1,238 s each on 32 vCPUs (AMD EPYC, Intel Xeon).", "run in our DFT code that needed a larger machine, 3 runs (202 atoms): 1,109 to 1,119 s each on 32 vCPUs (AMD EPYC).", "r²SCAN single point in our DFT code, 3 runs (202 atoms): 1,018 to 1,267 s each on 60 vCPUs (Intel Xeon).", "HSE06 single point in our DFT code, 10 runs (202 atoms): 439 to 928 s each on 60 vCPUs (AMD EPYC, Intel Xeon).", "run in our DFT code that needed a larger machine (202 atoms): 942 s on 60 vCPUs (Intel Xeon).", "r²SCAN band edges of a bulk crystal in our DFT code, 2 runs (2 atoms): 6 to 7 s each on 16 vCPUs (AMD EPYC).", "HSE06 band edges of a bulk crystal in our DFT code (2 atoms): 9 s on 16 vCPUs (AMD EPYC)."]}